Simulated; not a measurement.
{"formula": "Zr6CO", "space_group": "P-31c", "property": "relaxed structure and formation energy", "method": {"name": "r²SCAN", "program": "dft", "known_error": "On alloys and other crystals with few anions or none in our tests, it missed measured formation enthalpies by 0.05 eV per atom and volumes by 1.5% on average. Its competing phases and elements may have used one too. Put on one zero, their energies agreed within 0.13 meV per atom in nine of ten, but about one magnetic run in fifty ended in another state."}, "notes": ["A learned potential took the relaxation's first steps, and DFT finished it. No distortion of lower symmetry was looked for, except any that an order of spins or orbitals brings, so the crystal may be unstable against one.", "The hull is built from a list of measured and predicted phases of these elements, in the same method. Most of those were relaxed by a learned potential and then loosely by DFT, which in a few left the potential's cell as it was.", "In our tests the cohesive energies of 22 transition metals missed by 0.4 eV per atom on average, and a compound carries its elements' errors in proportion.", "The states at the Fermi level are averaged over about 0.1 eV.", "The formation energy is relative to ω-Zr (lower in r²SCAN than its usual form), graphite and O₂ molecules.", "Our list of phases has no other structure of this formula, so none was compared."], "structure": {"cell": {"a": 5.696, "c": 10.587}, "sites": [["Zr", "12i", 0.0146, 0.3362, 0.1242], ["C", "2c", "1/3", "2/3", 0.25], ["O", "2b", 0, 0, 0]], "relaxed_in": "r²SCAN", "before_relaxation": {"source": "a calculated one from the Alexandria database", "space_group": "P-31c", "cell": {"a": 5.703, "c": 10.65}, "sites": [["Zr", "12i", 0.0132, 0.3364, 0.1244], ["C", "2c", "1/3", "2/3", 0.25], ["O", "2b", 0, 0, 0]]}}, "values": {"formation_energy_eV_per_atom": -1.0, "energy_above_hull_meV_per_atom": 40, "cohesive_energy_eV_per_atom": 6.57, "band_gap_eV": 0.0, "states_at_fermi_level_per_eV_per_atom": 0.51, "unenhanced_sommerfeld_coefficient_mJ_per_K2_per_mol_of_atoms": 1.21, "density_g_per_cm3": 6.42, "volume_Å3_per_atom": 18.59, "magnetic_order": "none", "dimensions_of_bonding": 3, "is_polar": false, "nearest_neighbours_Å": {"Zr–C": 2.28, "Zr–O": 2.29}, "neighbours": {"Zr": "1 C at 2.28 Å, 1 O at 2.29 Å (C–Zr–O 135°) and 12 Zr at 3.19 to 3.42 Å", "C": "6 Zr at 2.28 Å [CZr₆ octahedron]", "O": "6 Zr at 2.29 Å [OZr₆ octahedron]"}, "lowest_mixture_of_other_formulas": [{"formula": "Zr2C", "space_group": "Fd-3m", "share_of_atoms": 0.375, "formation_energy_eV_per_atom": -0.741, "structure_is_by_analogy": true}, {"formula": "Zr3O", "space_group": "R-3c", "share_of_atoms": 0.333, "formation_energy_eV_per_atom": -1.52, "structure_is_from": "the Materials Project"}, {"formula": "Zr6O", "space_group": "P-31c", "share_of_atoms": 0.292, "formation_energy_eV_per_atom": -0.875, "structure_is_by_analogy": true}], "energy_above_that_mixture_meV_per_atom": 40}, "notes_on_the_results": {"notes": ["The relaxed crystal is itself among the listed phases, one from Alexandria.", "No lower state came from starting with parallel spins."]}, "run_times": {"relaxation_and_ground_state": ["The learned potential PET-MAD, first guess at the structure, which DFT may not use (16 atoms): 11 s on 4 vCPUs (Intel Xeon).", "r²SCAN single point, 2 runs (16 atoms): 17 s (144 k-points, light settings) and 22 s (48 k-points, spin-polarised) on 4 vCPUs (AMD EPYC).", "r²SCAN single point, 3 runs (16 atoms): from 9 s (144 k-points, spin-polarised, light settings) to 10 s (405 k-points) on 16 vCPUs (AMD EPYC), summing to 29 s.", "r²SCAN relaxation (16 atoms, 196 k-points, 5 steps): 13 s on 16 vCPUs (AMD EPYC).", "r²SCAN single point with band energies (16 atoms, 196 k-points, bands at 123 k-points): 22 s on 16 vCPUs (AMD EPYC).", "Together these used 20 vCPU-minutes."]}}